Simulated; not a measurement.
{"formula": "Cs2FeTe2", "space_group": "Ibam", "property": "refractive index and optical absorption", "method": {"name": "r²SCAN+rVV10 by independent particles, moved to HSE06's gap, without excitons, local fields, phonons or spin–orbit coupling", "program": "dft", "known_error": "We have no test on magnets, and in our tests on 54 other crystals with direct gaps over 1.2 eV, it missed the refractive index measured below the gap by 3% on average."}, "notes": ["HSE06 can open a false gap in a magnetic chalcogenide, pnictide or intermetallic compound of V, Cr, Fe, Co or Ni that is really a metal, or make a real gap far too wide: in one of our tests three times the measured one.", "The onsets share the error of HSE06's gap. In our tests on 44 magnetic insulators of 3d metals, HSE06 missed the measured gap, mostly an edge of absorption, by 0.7 eV on average, and was usually too wide.", "The remaining notes are on the crystal's structure and ground state.", "r²SCAN's large moments can open a gap in a chalcogenide or pnictide of Fe, Co or Ni that is really a metal, as FeSe is, though a real gap may also be over twice as wide.", "r²SCAN+rVV10 can choose the wrong magnetic order, or give one to a crystal that really has none.", "r²SCAN puts the magnetic metals Cr, Fe and Co too low in energy beside many of their compounds, so this crystal's energy above the hull may be too high."], "caution": "Some of these results are doubtful; see the notes after them.", "values": {"refractive_index_at_long_wavelengths": 2.18, "electronic_permittivity": 4.76, "refractive_index_at_589_nm": 2.49, "refractive_index_at_589_nm_by_polarisation": {"along a": 2.14, "along b": 2.16, "along c": 3.06}, "birefringence_at_long_wavelengths": 0.368, "birefringence_at_589_nm": 0.913, "abbe_number": null, "onset_of_direct_absorption_at_1_per_μm_eV": 2.41, "onset_above_band_gap_eV": 0.12, "onset_of_direct_absorption_at_10_per_μm_eV": 2.45, "direct_absorption_at_589_nm_per_μm": 0, "efficiency_of_an_ideal_solar_cell_0.5_μm_thick_by_direct_absorption_percent": 12.2}, "structure": {"cell": {"a": 7.88, "b": 15.179, "c": 6.908}, "sites": [["Cs", "8j", 0.1684, 0.3537, 0], ["Fe", "4a", 0, 0, 0.25], ["Te", "8j", 0.1777, 0.0977, 0]], "relaxed_in": "r²SCAN+rVV10", "starting_structure": "a calculated one from the Open Quantum Materials Database"}, "ground_state": {"method": "r²SCAN+rVV10", "program": "dft", "energy_above_hull_meV_per_atom": 40, "magnetic_order": "antiferromagnetic", "kind_of_order_is_decided_in_this_method": false}, "notes_on_the_results": {"notes": ["Every transition is moved up by 1.38 eV, which makes the least direct gap 2.37 eV, as in HSE06. The band gap in HSE06 is 2.29 eV, and without phonons nothing is absorbed between the two.", "The transition across r²SCAN+rVV10's least direct gap is forbidden or nearly so: its Kane energy 2|p|²/m is under 0.01 eV. The first transition at that point whose mean Kane energy is 1 eV or more lies 1.39 eV higher. But absorption is strong just above that gap, so the transition across the least direct gap doesn't describe the edge.", "Some polarisation reaches 1 per μm at 2.40 eV, and at 3.17 eV all of them do, a spread of 0.77 eV. By axis, it is first reached at 2.80 eV along a, 3.07 eV along b and 2.40 eV along c. In between, the strongest absorption falls back to 0.70 per μm, at 3.06 eV.", "Up to 9 eV, the mean ε₂, smoothed by 0.1 eV, has peaks of 5.7 at 2.5 eV and 6.3 at 6.9 eV.", "The mean index rises by 0.1104 from 656 to 486 nm, for an Abbe number of 13.5, which doesn't count, since the crystal absorbs at or near those wavelengths.", "Sunlight (AM1.5G) offers 9.2 mA/cm² above the band gap of 2.29 eV, of which a film 500 nm thick on a mirror, with no reflection at its front, absorbs 6.7 by direct transitions. With only the radiative loss of a perfect absorber with that gap, a film's efficiency would be 12.2%. That is as uncertain as the absorption near the edge.", "The shift exceeds the gap that it corrects, so the strength of the absorption near the edge is uncertain. Where that absorption is strong, the index is uncertain too, even at long wavelengths. In a magnet one shift for all transitions is crude, and those within an ion's own shell, which colour many such crystals, are missing. If p, d or f levels of Te form a band edge, spin–orbit coupling mixes them, which can brighten a weak or forbidden transition, though not one that parity forbids, and can shrink the spread between polarisations.", "The remaining notes are on the crystal's structure and ground state.", "The magnetic order is undecided, since the lowest states are too close to rank with confidence."]}, "run_times": {"this_property": ["HSE06 single point with band energies, 2 runs (20 atoms, 8 k-points, bands at 4 k-points, spin-polarised): 82 s to 2.1 min each on 32 vCPUs (Intel Xeon).", "PBEsol+U single point, 2 runs (20 atoms, 4 k-points, spin-polarised): 13 to 23 s each on 4 vCPUs (Intel Xeon).", "PBEsol+U search for the lowest filling of the orbitals (20 atoms, 4 k-points, spin-polarised, light settings): 7.2 min on 4 vCPUs (Intel Xeon).", "r²SCAN+rVV10 single point with independent-particle optics (20 atoms, 48 k-points, 24-point k-mesh for the optics, 289 bands, k·p interpolation between the k-points, spin-polarised): 2.8 min on 16 vCPUs (Intel Xeon).", "r²SCAN+rVV10 single point with independent-particle optics (20 atoms, 48 k-points, 1 k-point for the optics, 56 empty bands, spin-polarised): 73 s on 16 vCPUs (Intel Xeon).", "Together these used 3.4 vCPU-hours."]}}